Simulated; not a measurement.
{"formula": "MgV2O4", "space_group": "I4_1/a", "property": "quasiparticle band gap", "method": {"name": "G₀W₀ from r²SCAN, without phonons or spin–orbit coupling, but for the values that name the coupling", "program": "VASP 6.6.1", "known_error": "In our tests on 16 magnetic insulators of 3d metals, G₀W₀ from r²SCAN missed the measured gap, mostly an optical one, by 0.35 eV on average and by 1.1 at worst, and was usually too narrow."}, "notes": ["The d orbitals of V are filled as in the ground state, but neither r²SCAN nor G₀W₀ has a U.", "Whether the gap is direct is judged in the zone of the magnetic cell, which is twice as large as the crystal's primitive cell and folds its bands.", "VASP gives the quasiparticle levels, in the ground state's magnetic order, and our own scripts extrapolate them in k-points and basis and interpolate them between k-points.", "The remaining notes are on the crystal's structure and ground state.", "r²SCAN+U can choose the wrong magnetic order, or give one to a crystal that really has none.", "With a U, an order of the d orbitals can distort a crystal far more than it really does."], "caution": "Some of these results are doubtful; see the notes after them.", "structure": {"origin_choice": 2, "cell": {"a": 5.991, "c": 8.342}, "sites": [["Mg", "4a", 0, 0.25, 0.125], ["V", "8d", 0, 0, 0.5], ["O", "16f", 0.0083, 0.0189, 0.7396]], "relaxed_in": "r²SCAN+U (U = 1 eV on V)", "starting_structure": "a measured one from the Crystallography Open Database"}, "values": {"band_gap_eV": 1.37, "gap_type": "indirect, but nearly direct", "least_direct_gap_eV": 1.4, "numerical_error_eV": 0.18, "band_gap_with_spin_orbit_eV": 1.37, "band_gap_in_r²SCAN_eV": 0.74, "quasiparticle_weight_at_valence_top": 0.61, "quasiparticle_weight_at_conduction_bottom": 0.61}, "ground_state": {"method": "r²SCAN+U", "program": "our DFT code", "energy_above_hull_meV_per_atom": 0, "band_gap_eV": 1.42, "magnetic_order": "antiferromagnetic"}, "notes_on_the_results": {"notes": ["Other k-points, in another valley or along a flat band, lie so near an edge in energy that whether the gap is direct is too close to tell.", "In r²SCAN+U the conduction-band bottom lies elsewhere.", "By their charge within the atoms' spheres, at the nearest k-points that were calculated, the states at the top are 74% V d and 14% O p, and those at the bottom 75% V d. In these runs r²SCAN's own gap is 0.74 eV. The electrons' permittivity ε∞, in the RPA on r²SCAN's orbitals, is 6.4 on the finest mesh, and 5.8 on the one before. The quasiparticles' weights Z are 0.61 at the top and 0.61 at the bottom.", "Convergence: meshes of 2 and 8 k-points, with the screening and the empty bands cut off at 100 eV, put the two edge states 1.43 eV apart. Extrapolating the mesh changes that by −0.01 eV, and extrapolating the basis by −0.06 eV. These steps are numerical, and only their sum is G₀W₀'s gap. The basis's effect was found on a coarse mesh, in the chemical cell with parallel spins, with cutoffs of up to 370 eV, and carried to these states by a fit on their orbitals. The gap's numerical error is about ±0.18 eV, mostly from the basis.", "With spin–orbit coupling and the spins along c, the gap is 1.37 eV. The shifts are those of like states in PBEsol+U, at the edges' k-points and others near them in energy. They are found in a fixed potential, so any reordering of the d orbitals is left out. Self-consistent r²SCAN+U was tried first, but didn't finish, or didn't reach this state or find its like levels.", "The remaining notes are on the crystal's structure and ground state.", "The crystal's relaxation began in space group Fd-3m with 14 atoms in the primitive cell, and didn't keep that symmetry."]}, "run_times": {"this_property": ["VASP, G₀W₀@r²SCAN quasiparticle energies with ground states in r²SCAN+U and r²SCAN, 2 runs (100 eV screening cutoff, spin-polarised): 6.5 min (14 atoms, 4 k-points, 400 bands) and 10 min (28 atoms, 2 k-points, 800 bands) on 16 vCPUs (AMD EPYC).", "VASP, G₀W₀@r²SCAN quasiparticle energies with ground states in r²SCAN+U and r²SCAN, 3 runs (spin-polarised): from 19 min (14 atoms, 4 k-points, 1,472 bands, 260 eV screening cutoff) to 95 min (14 atoms, 4 k-points, 2,496 bands, 370 eV screening cutoff) on 32 vCPUs, summing to 2.4 h.", "VASP, r²SCAN+U band energies with and without spin–orbit coupling, including ground states in r²SCAN+U and r²SCAN, with its SCF unconverged (28 atoms, 2 k-points, spin-polarised): 58 min on 16 vCPUs (Intel Xeon).", "VASP, PBEsol+U band energies with and without spin–orbit coupling, including ground states in r²SCAN+U, r²SCAN and PBEsol+U (28 atoms, 2 k-points, spin-polarised): 8.3 min on 16 vCPUs (Intel Xeon).", "Together these used 99 vCPU-hours."]}}